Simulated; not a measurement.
{"formula": "RbV3O8", "space_group": "P2_1/m", "property": "electric field gradients and quadrupole couplings", "method": {"name": "r²SCAN", "program": "dft", "known_error": "In our tests on 74 crystals, 83 quadrupole couplings of various elements lay typically 10% from the measured ones, and within 25% four times in five, though small ones can be far off."}, "notes": ["The gradients are for atoms at rest. Vzz is the tensor's principal value of largest size. A coupling is the size of eQVzz/h, for the isotope's tabulated quadrupole moment Q (Stone, IAEA, INDC(NDS)-0833, 2021). A site's number counts its element's sites in the structure's order.", "The remaining notes are on the crystal's structure and ground state.", "In our tests on thirteen oxides of pentavalent V, the gap in r²SCAN was from 13% narrower than the measured one to 30% wider, and more often wider."], "caution": "Some of these results are doubtful; see the notes after them.", "values": {"sites": {"Rb": {"Vzz_1e21_V_per_m2": -4.85, "asymmetry": 0.64, "isotope": "87Rb", "quadrupole_coupling_size_MHz": 15.7, "highest_NQR_line_MHz": 8.34}, "V1": {"Vzz_1e21_V_per_m2": 1.81, "asymmetry": 0.42, "Vzz_axis": "along c", "isotope": "51V", "quadrupole_coupling_size_MHz": 2.28, "highest_NQR_line_MHz": 0.479}, "V2": {"Vzz_1e21_V_per_m2": -1.91, "asymmetry": 0.88, "Vzz_axis": "at 72° to its shortest bond (to O)", "isotope": "51V", "quadrupole_coupling_size_MHz": 2.4, "highest_NQR_line_MHz": 0.472}, "O1": {"Vzz_1e21_V_per_m2": 3.87, "asymmetry": 0.45, "isotope": "17O", "quadrupole_coupling_size_MHz": 2.39, "highest_NQR_line_MHz": 0.692}, "O2": {"Vzz_1e21_V_per_m2": -3.15, "asymmetry": 0.35, "isotope": "17O", "quadrupole_coupling_size_MHz": 1.95, "highest_NQR_line_MHz": 0.571}, "O3": {"Vzz_1e21_V_per_m2": 3.03, "asymmetry": 0.77, "isotope": "17O", "quadrupole_coupling_size_MHz": 1.87, "highest_NQR_line_MHz": 0.515}, "O4": {"Vzz_1e21_V_per_m2": -4.23, "asymmetry": 0.69, "isotope": "17O", "quadrupole_coupling_size_MHz": 2.62, "highest_NQR_line_MHz": 0.729}, "O5": {"Vzz_1e21_V_per_m2": 1.16, "asymmetry": 0.91, "isotope": "17O", "quadrupole_coupling_size_MHz": 0.717, "highest_NQR_line_MHz": 0.192}}}, "structure": {"cell": {"a": 5.01, "b": 8.426, "c": 7.934, "beta": 97.01}, "sites": [["Rb", "2e", 0.0571, 0.25, 0.4391], ["V", "2e", 0.0768, 0.25, 0.9296], ["V", "4f", 0.4386, 0.5548, 0.1814], ["O", "2e", 0.4189, 0.25, 0.749], ["O", "2e", 0.8871, 0.25, 0.0759], ["O", "4f", 0.1138, 0.6006, 0.2237], ["O", "4f", 0.3186, 0.088, 0.9949], ["O", "4f", 0.435, 0.5627, 0.6729]], "relaxed_in": "r²SCAN", "starting_structure": "a calculated one from the Materials Project"}, "ground_state": {"method": "r²SCAN", "program": "dft", "energy_above_hull_meV_per_atom": 0, "magnetic_order": "none"}, "notes_on_the_results": {"notes": ["By Löwdin's projections, V1's d orbitals hold 3.20 electrons, and dxy + dx²−y² − (dxz + dyz)/2 − dz² is −0.10, with z along the axis of Vzz; V2's d orbitals hold 3.25 electrons, and dxy + dx²−y² − (dxz + dyz)/2 − dz² is +0.03, with z along the axis of Vzz. These counts move charge from anions to cations, so they compare only between sites with like neighbours, and to about 0.03 electron. A positive imbalance makes Vzz more positive, but uneven p orbitals, which aren't counted, often outweigh it.", "Where the asymmetry is near 1, Vzz's sign and axis say little.", "The remaining notes are on the crystal's structure and ground state.", "Learned potentials relaxed some other structures of this formula and put them higher, and DFT didn't calculate them, so one may still be lower."]}, "run_times": {"this_property": ["r²SCAN single point with electric field gradients (24 atoms, 144 k-points): 15 s on 16 vCPUs (AMD EPYC).", "r²SCAN single point (24 atoms, 144 k-points): 17 s on 16 vCPUs (AMD EPYC).", "Together these used 8.5 vCPU-minutes."]}}